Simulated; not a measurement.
{"formula": "Y3AlS6", "space_group": "Cmc2_1", "property": "electronic permittivity and Born charges", "method": {"name": "HSE06 perturbation theory, with the ions held, on the structure from r²SCAN", "program": "dft", "known_error": "In our tests of HSE06 on 19 crystals without moments, the electronic permittivity was typically 2% from the measured one, and at worst 35% too low."}, "notes": ["The indices and the reflectance, at normal incidence, hold well below the gap and above the vibrations, and the polarisability is by Clausius and Mossotti's relation. A single permittivity is a mean over directions, and the single index and the reflectance follow from the mean electronic permittivity. The principal indices are listed lowest first, and the birefringence is their spread.", "Tensors have x along a and y in the plane of a and b, and a Born tensor is that of the atom at its site's listed position, with a row for each direction of the field. An element's sites are numbered in the structure's order.", "The structure's stability wasn't tested in HSE06.", "The remaining notes are on the crystal's structure and ground state.", "The gap in r²SCAN is typically 20 to 30% too narrow, by our tests."], "values": {"electronic_permittivity": 5.45, "refractive_index": 2.33, "principal_refractive_indices": [2.311, 2.345, 2.347], "birefringence": 0.037, "reflectance_below_the_gap": 0.16, "electronic_polarisability_Å3_per_formula_unit": 32.6, "electronic_permittivity_tensor": [[5.51, 0, 0], [0, 5.34, 0], [0, 0, 5.5]], "born_charges_e": [{"site": "Y1", "mean": 3.59, "tensor": [[3.73, 0, 0], [0, 3.52, -0.28], [0, -0.17, 3.53]]}, {"site": "Y2", "mean": 3.78, "tensor": [[4.03, 0.31, 0.18], [0.14, 3.64, -0.04], [0.08, -0.02, 3.66]]}, {"site": "Al", "mean": 2.53, "tensor": [[2.2, 0, 0], [0, 2.29, -0.19], [0, 0.03, 3.09]]}, {"site": "S1", "mean": -2.25, "tensor": [[-1.93, 0, 0], [0, -1.99, 0.04], [0, 0.1, -2.84]]}, {"site": "S2", "mean": -2.27, "tensor": [[-2.3, 0, 0], [0, -2.42, 0.29], [0, 0.33, -2.11]]}, {"site": "S3", "mean": -2.42, "tensor": [[-2.69, -0.07, -0.44], [0.01, -1.97, -0.13], [-0.22, -0.1, -2.59]]}, {"site": "S4", "mean": -2.16, "tensor": [[-2.18, 0.3, 0.09], [0.41, -2.37, -0.24], [0.24, -0.22, -1.92]]}]}, "structure": {"cell": {"a": 10.691, "b": 13.279, "c": 6.44}, "sites": [["Y", "4a", 0, 0.0988, 0], ["Y", "8b", 0.1846, 0.3997, 0.0864], ["Al", "4a", 0, 0.2995, 0.6271], ["S", "4a", 0, 0.2837, 0.2795], ["S", "4a", 0, 0.4575, 0.7654], ["S", "8b", 0.1627, 0.0296, 0.2924], ["S", "8b", 0.1635, 0.2333, 0.7988]], "relaxed_in": "r²SCAN", "starting_structure": "a calculated one from the Alexandria database"}, "ground_state": {"method": "r²SCAN", "program": "dft", "energy_above_hull_meV_per_atom": 0, "magnetic_order": "none"}, "run_times": {"this_property": ["HSE06 single point (20 atoms, 12 k-points): 14 s on 16 vCPUs (AMD EPYC).", "HSE06 DFPT permittivity and Born charges with their ground state (20 atoms, 12 k-points, further k-points of its own for the field's response): 73 s on 32 vCPUs (AMD EPYC).", "Together these used 43 vCPU-minutes."]}}